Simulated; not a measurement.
{"formula": "Pb3ZrTi2O9", "space_group": "Cm", "property": "surface energy and band edges", "of": {"face": "(1 1 1)", "terminations": ["PbO2, with Pb2O at 0.15 Å beneath it as cut", "ZrTi2O6, with Pb2O at 1.87 Å beneath it as cut"]}, "method": {"name": "r²SCAN on a slab", "program": "dft"}, "notes": ["The slab's two sides differ, so its energy and stress are their means, and any pair of numbers is in the order of the terminations.", "The slab is bare and stoichiometric. A learned potential (PET-OMat) chose its cut.", "The values leave out spin–orbit coupling.", "The remaining notes are on the crystal's structure and ground state.", "The gap in r²SCAN is typically 20 to 30% too narrow, by our tests."], "caution": "Some of these results are doubtful; see the notes after them.", "values": {"mean_surface_energy_J_per_m2": null, "ionisation_energy_eV": null, "electron_affinity_eV": null}, "structure": {"cell": {"a": 10.276, "b": 5.604, "c": 7.035, "beta": 94.12}, "sites": [["Pb", "2a", 0, 0, 0], ["Pb", "2a", 0.3231, 0, 0.6337], ["Pb", "2a", 0.6577, 0, 0.3081], ["Zr", "2a", 0.6818, 0, 0.8039], ["Ti", "2a", 0.0066, 0, 0.4733], ["Ti", "2a", 0.3522, 0, 0.1323], ["O", "2a", 0.2168, 0, 0.275], ["O", "2a", 0.5385, 0, 0.9697], ["O", "2a", 0.8699, 0, 0.6121], ["O", "4b", 0.1232, 0.2377, 0.6052], ["O", "4b", 0.2997, 0.2449, 0.9496], ["O", "4b", 0.4615, 0.2527, 0.2828]], "relaxed_in": "r²SCAN", "starting_structure": "a calculated one from the Alexandria database", "slab": {"atoms": 75, "thickness_A": 19.8, "surface_cell": {"a": 5.85, "b": 8.99, "gamma": 75.6}}}, "ground_state": {"method": "r²SCAN", "program": "dft", "energy_above_hull_meV_per_atom": 20, "magnetic_order": "none"}, "notes_on_the_results": {"notes": ["As cut, the slab has an electric field inside, from a polar cut or from charge that passes between its sides, and it wasn't relaxed. Another termination of this face needn't have one. Such a field tilts a slab's levels, and makes its energy depend on its thickness. So its figures are unreliable, and none is given as a value.", "The cut breaks 13.7 Pb–O (2.48 to 2.88 Å), 3.9 Ti–O (1.93 to 1.96 Å) and 2.0 Zr–O (2.09 Å) bonds per nm², besides 2.0 Pb–O (2.94 Å) contacts, for the two new faces together."], "on_the_method": {"known_error": "None applies, since it gives no value."}}, "run_times": {"this_property": ["The learned potential PET-OMat, first guess at the structure, which DFT may not use (15 atoms): 15 s on 4 vCPUs (AMD EPYC).", "The learned potential PET-OMat, screening and relaxations of candidate slabs, 6 runs (at most 128 atoms): from 88 s (1 face) to 15 min (13 faces) on 16 vCPUs (AMD EPYC), summing to 36 min.", "r²SCAN single point, 24 runs: from 13 s (30 atoms, 36 k-points) to 11 min (150 atoms, 35 k-points, cell with vacuum) on 16 vCPUs (AMD EPYC), summing to 60 min.", "r²SCAN single point, 5 runs (15 atoms): from 15 s (81 k-points) to 24 s (72 k-points) on 4 vCPUs (AMD EPYC), summing to 1.7 min.", "r²SCAN single point (180 atoms, 30 k-points, cell with vacuum): 9.9 min on 32 vCPUs (AMD EPYC).", "r²SCAN single point with band energies, 2 runs (15 atoms, bands at 1 k-point): 12 s (36 k-points) and 14 s (48 k-points) on 4 vCPUs (AMD EPYC).", "HSE06 single point with band energies (15 atoms, 48 k-points, bands at 4 k-points): 38 s on 16 vCPUs (AMD EPYC).", "Together these used 31 vCPU-hours.", "These runs were for 9 cuts of its faces together."]}}